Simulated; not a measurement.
{"formula": "GdCrO4", "space_group": "I4_122", "property": "piezoelectric response", "method": {"name": "r²SCAN+U (U = 1 eV on Cr), from the Berry phases and stresses of strained cells, the Born charges and the vibrations at Γ, at 0 K, with those charges from Berry phases, and with the electronic permittivity in HSE06, in its magnetic order", "program": "dft", "known_error": "In our tests of r²SCAN on three crystals like wurtzite, d₃₃ was 2 to 20% from the measured one, and a soft crystal's coefficients, or those whose electrons' and atoms' parts largely cancel, can be much further off; none of those tests was on a magnet."}, "notes": ["Perturbation theory here doesn't take r²SCAN with spin, so the electronic permittivity, on which k² and g rest in part, is HSE06's. In our tests HSE06's electronic permittivity was 5% below the measured one in MnO, and 7 to 25% below PBEsol+U's in four oxides.", "The coefficients are the independent ones of one domain, in Voigt's notation, with x along a and y in the plane of a and b. e is for a held strain, and d for a free crystal. Both change sign in the inverted crystal.", "The remaining notes are on the crystal's structure and ground state.", "In our tests on oxides, the gap in r²SCAN with a U missed measured ones by 0.5 eV on average, and was about as often too wide as too narrow.", "r²SCAN+U can choose the wrong magnetic order, or give one to a crystal that really has none.", "With a U, an order of the d orbitals can distort a crystal far more than it really does."], "caution": "The crystal's structure or ground state is in some doubt; see the notes after the results.", "structure": {"cell": {"a": 7.195, "c": 6.306}, "sites": [["Gd", "4a", 0, 0, 0], ["Cr", "4b", 0, 0, 0.5], ["O", "16g", 0.0051, 0.6812, 0.9217]], "relaxed_in": "r²SCAN+U (U = 1 eV on Cr)", "starting_structure": "a measured one from the Crystallography Open Database"}, "values": {"largest_longitudinal_e_C_per_m2": 0.0, "largest_longitudinal_d_pC_per_N": 0.0, "largest_shear_d_pC_per_N": 3.2, "size_of_hydrostatic_d_pC_per_N": 0.0, "largest_longitudinal_g_mV_m_per_N": 0.0, "largest_thickness_coupling_k2_percent": 0.0, "largest_shear_thickness_coupling_k2_percent": 0.2, "largest_clamped_film_e31f_C_per_m2": 0.17, "largest_harvesting_figure_GPa": 0.28, "e_C_per_m2": {"e14": -0.15}, "d_pC_per_N": {"d14": -3.2}, "elastic_constants_GPa": {"C11": 222, "C12": 57.0, "C13": 88.2, "C33": 312, "C44": 46.7, "C66": 13.6}}, "ground_state": {"method": "r²SCAN+U", "program": "dft", "energy_above_hull_meV_per_atom": 0, "magnetic_order": "ferromagnetic"}, "notes_on_the_results": {"notes": ["Its symmetry allows a shear response alone, and no longitudinal one. Of e₁₄, +0.01 comes from the electrons with the atoms held, and −0.16 from the atoms' shifts, to which the vibration at 750 cm⁻¹ (74% O and 26% Cr, by kinetic energy) gives −0.39.", "A plate's most nearly longitudinal thickness vibration has a coupling k² of under 0.1%, however the plate is cut. A shear thickness vibration's k² is up to 0.2%, with the normal along (x, y, z) = (0.85, 0.00, 0.53). Its motion is along (x, y, z) = (0.00, 1.00, 0.00), with an e of 0.07 C/m² in size and a stiffness at zero field of 22.9 GPa. The static permittivity along that normal is 13.2.", "In a film that its substrate holds in the plane, the transverse coefficient e₃₁,f, which is the charge on its faces for a stretch in the plane, is up to 0.17 C/m² in size, with the film's normal along (x, y, z) = (0.30, 0.93, 0.22). With that normal, e₃₁,f is −0.17 C/m² for a stretch along (x, y, z) = (0.76, −0.09, −0.65), against +0.11 for one across that. Of the −0.17, +0.01 comes from the electrons with the atoms held, and −0.18 from the atoms' shifts, to which the vibration at 750 cm⁻¹ (74% O and 26% Cr, by kinetic energy) gives −0.44. The harvesting figure e₃₁,f²/ε is up to 0.28 GPa, with the normal along (x, y, z) = (0.28, 0.94, 0.18), where e₃₁,f is 0.16 C/m² in size and the film's relative permittivity is 10.8.", "The largest shear coefficient of any cut is 3.2 pC/N in size, with the field along any direction normal to c, and the shear in the plane normal to the field. The crystal isn't polar, so an equal pressure on all sides gives no polarisation.", "For comparison, the crystal was relaxed again and calculated wholly in PBEsol, with a U of 2.8 eV on Cr. Its volume there is 1.5% smaller. Its gap on the k-mesh is then 0.36 eV. That gives a largest longitudinal e of 0.00 C/m² and d of 0.0 pC/N. That relaxation, and any run in PBEsol with phonons or Berry phases, count in this record's times, but not in its values.", "The remaining notes are on the crystal's structure and ground state.", "The crystal's structure is within 0.1 Å of space group I4_1/amd.", "The crystal's relaxation began in space group I4_1/amd with 12 atoms in the primitive cell, and didn't keep that symmetry.", "Learned potentials relaxed some other structures of this formula and put them higher, and DFT didn't calculate them, so one may still be lower."]}, "run_times": {"this_property": ["r²SCAN+U finite-difference Γ-point phonons with their ground state (12 atoms, 256 k-points, spin-polarised): 4.3 min on 16 vCPUs (AMD EPYC).", "r²SCAN+U single point with Berry-phase polarisation (12 atoms, 7×7×7 k-mesh, spin-polarised): 43 s on 4 vCPUs (AMD EPYC).", "r²SCAN+U single point with Berry-phase polarisation, 15 runs (12 atoms, spin-polarised): from 19 s (8×8×8 k-mesh) to 59 s (7×7×7 k-mesh) on 16 vCPUs (AMD EPYC), summing to 11 min.", "HSE06 single point (12 atoms, 45 k-points, spin-polarised): 1.8 min on 16 vCPUs (AMD EPYC).", "HSE06 DFPT permittivity and Born charges with their ground state (12 atoms, 45 k-points, further k-points of its own for the field's response, spin-polarised): 2.7 min on 32 vCPUs (AMD EPYC).", "PBEsol+U single point, 5 runs (12 atoms, spin-polarised): from 8 s (32 k-points, light settings) to 22 s (256 k-points) on 4 vCPUs (AMD EPYC), summing to 59 s.", "PBEsol+U search for the lowest filling of the orbitals, 2 runs (12 atoms, 3×3×3 k-mesh, spin-polarised, light settings): 10 s to 1.7 min each on 4 vCPUs (AMD EPYC).", "PBEsol+U relaxation (12 atoms, 5×5×5 k-mesh, spin-polarised, 8 steps): 36 s on 4 vCPUs (AMD EPYC).", "PBEsol+U relaxation (12 atoms, 256 k-points, spin-polarised, 2 steps): 15 s on 16 vCPUs (AMD EPYC).", "PBEsol+U single point with band energies (12 atoms, 256 k-points, bands at 97 k-points, spin-polarised): 15 s on 16 vCPUs (AMD EPYC).", "PBEsol+U single point with band energies, 2 runs (12 atoms, 256 k-points, spin-polarised): 31 s (bands at 36 k-points) and 32 s (bands at 20 k-points) on 4 vCPUs (AMD EPYC).", "PBEsol+U DFPT Γ-point phonons, permittivity and Born charges with their ground state (12 atoms, 256 k-points, further k-points of its own for the field's response, spin-polarised): 2.5 min on 16 vCPUs (AMD EPYC).", "PBEsol+U single point with Berry-phase polarisation (12 atoms, 8×8×8 k-mesh, spin-polarised): 41 s on 4 vCPUs (AMD EPYC).", "PBEsol+U single point with Berry-phase polarisation, 4 runs (12 atoms, 8×8×8 k-mesh, spin-polarised): 21 to 44 s each on 16 vCPUs (AMD EPYC), summing to 2.0 min.", "Together these used 7.8 vCPU-hours."]}}